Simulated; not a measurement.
{"title": "SiH₃Cl(g) → SiH₃* + Cl*, at neighbouring atoms of two dimers in one row (bare Si and bare Si) on otherwise H-covered Si(001)-2×1", "sort": "dissociative adsorption", "process": "epitaxy on Si from the vapour, or its doping, pretreatment or contamination", "equation": "SiH₃Cl(g) → SiH₃* + Cl*", "surface": "H-covered Si(001)-2×1: rows of dimers, eight to a cell. Each dangling bond bears H, except at the reacting site. The site is neighbouring atoms of two dimers in one row (Si and Si), which are bare. What it costs to uncover a site isn't counted. In the equation, * marks a group on the surface.", "molecules": ["chlorosilane"], "series": [{"series": "dissociative adsorption, as the site changes (reaction: SiH₃Cl(g) → SiH₃* + Cl*; crystal: Si; face: (001)-2×1; cover of the other sites: H)", "what_changes": "the site", "here": "at neighbouring atoms of two dimers in one row (bare Si and bare Si)"}, {"series": "dissociative adsorption, as the reaction changes (crystal: Si; face: (001)-2×1; cover of the other sites: H; at neighbouring atoms of two dimers in one row (bare Si and bare Si))", "what_changes": "the reaction", "here": "SiH₃Cl(g) → SiH₃* + Cl*"}, {"series": "dissociative adsorption, as the site's atoms change (reaction: SiH₃Cl(g) → SiH₃* + Cl*; crystal: Si; face: (001)-2×1; cover of the other sites: H; site: neighbouring atoms of two dimers in one row)", "what_changes": "the site's atoms", "here": "at neighbouring atoms of two dimers in one row (bare Si and bare Si)"}], "method": {"slab": "The slab has 7 atomic layers, and was built at the bulk's r²SCAN+rVV10 lattice constants. Its lowest two layers are held, as is the underside's ending of H. The top's reconstruction and cover were chosen, and weren't tested against others. For this record DFT relaxed all but the 64 held atoms of the slab's 158 (Si₁₁₂H₄₆), in a periodic cell of 15.37 by 15.37 Å at 90° (2.36 nm²) that is 27.5 Å high.", "dft": "Plane-wave PAW DFT in our DFT code, with a cutoff of 510 eV (around which the plane waves fade out), the single k-point (0.25, 0.25), Gaussian smearing of 0.02 eV and a dipole correction. Each gas is one molecule in a box, at the same cutoff. Structures were converged on r²SCAN+rVV10's own forces, to 0.03 eV/Å unless a doubt says otherwise, by our optimiser, in which a learned potential only chooses the next point. Each energy is then a single point with a search for lower electronic states, magnetic ones included. The values in HSE06-D3(BJ), rev-vdW-DF2, RPBE and ωB97M-V are such single points on r²SCAN+rVV10's structures, and not those methods' own minima or saddles. RPBE has no dispersion term, so can put a state that dispersion binds, as it does a large adsorbed molecule, far too high.", "search": "Paths were searched with the potential PET-MAD (PET-MAD-S 1.6, learned from r²SCAN without spin), with D3(BJ) added. From 2 choices of reacting atoms it relaxed 100 poses with the bonds half made, tried to climb from 7 of them to saddles, and drove the bonds from 10 other starts, and found 9 paths, repeats included. One of the lowest paths was then tried in DFT. Each saddle has a negative curvature in DFT, and was followed down on both sides. A lower path, or another reaction altogether, may exist. Any barrier between the gas and the path's start wasn't searched for in DFT.", "zero_point_terms": "They are harmonic, from the vibrations of 14 atoms at and around the reacting bonds, with all the others held. Each is for r²SCAN+rVV10's own states, and needn't suit a method whose value is between others."}, "known_errors": ["This sort of step missed our check against measurements. Against 3 measured activation energies of hydrides' and HCl's sticking on Si(001) and Ge(001), with zero-point terms added and the lowest of our mechanisms for each, r²SCAN+rVV10 was off by 0.33 eV on average (98% of their mean size), and too low in each. On the same structures the error was 0.26 eV (77%) in HSE06-D3(BJ), 0.21 eV (62%) in rev-vdW-DF2, 0.19 eV (57%) in RPBE. An apparent activation energy of sticking is only a rough measure of the saddle's energy from the gas.", "In 94 random steps of this kind, a second search with two to four times the tries found a path more than 0.1 eV lower, or one with no barrier, in 6, where barriers averaged 1.0 eV. Six slower ones hadn't ended, and neither search can find a mechanism that wasn't among its routes.", "On our structures, mostly of non-metals, VASP's single points repeated 133 of r²SCAN+rVV10's barriers to 0.008 eV on average (1% of their mean size), and 159 reaction energies to 0.012 eV (1%). A finer k-mesh moved such values by under 0.01 eV on average (under 1%), and by 0.17 eV at most.", "Energies are electronic ones, extrapolated to no smearing, with no zero-point, thermal or entropy terms and no spin–orbit coupling. They hold for this slab and coverage, and the slab's size wasn't varied for this case."], "reacting_bonds": {"site_and_mechanism": "SiH₃ goes to a surface Si atom and Cl to the other", "bonds_to_form": ["Si159–Si11", "Cl160–Si15"], "bonds_to_break": ["Si159–Cl160"]}, "outcome": "One saddle was found on the path.", "values": [{"quantity": "barrier", "definition": "The energy of the saddle less that of the adsorbed complex. The path itself starts 0.07 eV above the latter, and no barrier between those two was calculated.", "eV": {"r²SCAN+rVV10": 0.23, "HSE06-D3(BJ)": 0.15, "rev-vdW-DF2": 0.05, "RPBE": 0.18, "ωB97M-V": 0.01}, "agreement": "The slab's 4 methods with dispersion span 0.22 eV, or 96% of r²SCAN+rVV10's value.", "zero_point_term_to_add_eV": {"r²SCAN+rVV10": -0.02}}, {"quantity": "saddle's energy from the gas", "definition": "The energy of the saddle less that of the reactants apart. It's negative where the saddle lies below the gas's level.", "eV": {"r²SCAN+rVV10": -0.08, "HSE06-D3(BJ)": -0.3, "rev-vdW-DF2": -0.28, "RPBE": 0.41, "ωB97M-V": -0.39}, "agreement": "The slab's 4 methods with dispersion agree on the sign, and span 0.31 eV. RPBE, without dispersion, has the opposite sign to r²SCAN+rVV10.", "zero_point_term_to_add_eV": {"r²SCAN+rVV10": 0.0}}, {"quantity": "reverse barrier", "definition": "The energy of the saddle less that of the path's end.", "eV": {"r²SCAN+rVV10": 2.46, "HSE06-D3(BJ)": 2.41, "rev-vdW-DF2": 2.28, "RPBE": 2.44, "ωB97M-V": 2.49}, "agreement": "The slab's 4 methods with dispersion span 0.21 eV, or 9% of r²SCAN+rVV10's value.", "zero_point_term_to_add_eV": {"r²SCAN+rVV10": -0.02}}, {"quantity": "largest rise", "definition": "Each method's own largest rise from one state to a later one, between the reactants and the products, among the states that it calculated. In r²SCAN+rVV10 it's from the adsorbed complex to the saddle.", "eV": {"r²SCAN+rVV10": 0.23, "HSE06-D3(BJ)": 0.15, "rev-vdW-DF2": 0.05, "RPBE": 0.41, "ωB97M-V": 0.01}, "agreement": "The slab's 4 methods with dispersion span 0.22 eV, or 96% of r²SCAN+rVV10's value.", "zero_point_term_to_add_eV": {"r²SCAN+rVV10": -0.02}}, {"quantity": "adsorption energy", "definition": "The energy of the adsorbed complex less that of the reactants apart. It's negative where the gas binds, before it reacts. Only places near the reacting sites were searched.", "eV": {"r²SCAN+rVV10": -0.31, "HSE06-D3(BJ)": -0.46, "rev-vdW-DF2": -0.32, "RPBE": 0.23, "ωB97M-V": -0.39}, "agreement": "The slab's 4 methods with dispersion agree on the sign, and span 0.15 eV, or 48% of r²SCAN+rVV10's value. RPBE, without dispersion, has the opposite sign to r²SCAN+rVV10.", "zero_point_term_to_add_eV": {"r²SCAN+rVV10": 0.02}}, {"quantity": "reaction energy", "definition": "The energy of the path's end less that of the reactants apart. It's negative where the step releases energy. The product is the minimum in which this path ends, and may not be the lowest.", "eV": {"r²SCAN+rVV10": -2.54, "HSE06-D3(BJ)": -2.72, "rev-vdW-DF2": -2.56, "RPBE": -2.03, "ωB97M-V": -2.88}, "agreement": "The slab's 4 methods with dispersion agree on the sign, and span 0.34 eV, or 13% of r²SCAN+rVV10's value. RPBE, without dispersion, has the same sign as r²SCAN+rVV10.", "zero_point_term_to_add_eV": {"r²SCAN+rVV10": 0.02}}], "rate_constants": {"about": "log₁₀ of rates in s⁻¹ over one saddle at one site, by harmonic transition-state theory. Each takes its method's energies, and r²SCAN+rVV10's quantum vibrations of the atoms that the zero-point terms cover, with those under 50 cm⁻¹ raised to that. The spread is that of the methods with dispersion. It isn't the whole error, since tunnelling, other paths, anharmonic motion and the other atoms' entropy are left out. None is given where a barrier is too low for the theory, or from a molecule that the method binds by under 3kT. They haven't been checked against measurements, and aren't rates of growth or etching.", "tables": [{"of": "From the gas over the saddle. It's for a free site and an ideal gas at 1 Torr, and holds while adsorbed molecules mostly desorb again. None is given where they would mostly fill the site.", "rates": [{"celsius": 400, "log10_per_second": {"r²SCAN+rVV10": 2.0, "HSE06-D3(BJ)": 3.7, "rev-vdW-DF2": 3.5, "RPBE": -1.7, "ωB97M-V": 4.3}, "spread_in_decades": 2.3}, {"celsius": 600, "log10_per_second": {"r²SCAN+rVV10": 2.1, "HSE06-D3(BJ)": 3.4, "rev-vdW-DF2": 3.2, "RPBE": -0.7, "ωB97M-V": 3.9}, "spread_in_decades": 1.8}, {"celsius": 800, "log10_per_second": {"r²SCAN+rVV10": 2.2, "HSE06-D3(BJ)": 3.2, "rev-vdW-DF2": 3.1, "RPBE": -0.1, "ωB97M-V": 3.6}, "spread_in_decades": 1.4}, {"celsius": 1000, "log10_per_second": {"r²SCAN+rVV10": 2.2, "HSE06-D3(BJ)": 3.1, "rev-vdW-DF2": 3.0, "RPBE": 0.3, "ωB97M-V": 3.5}, "spread_in_decades": 1.3}]}, {"of": "From the adsorbed complex over the saddle. The molecule can desorb instead, so this doesn't rank gases by how readily they react.", "rates": [{"celsius": 400, "log10_per_second": {"r²SCAN+rVV10": 10.0, "HSE06-D3(BJ)": 10.6, "rev-vdW-DF2": 11.4, "RPBE": null, "ωB97M-V": null}}, {"celsius": 600, "log10_per_second": {"r²SCAN+rVV10": 10.4, "HSE06-D3(BJ)": 10.8, "rev-vdW-DF2": 11.4, "RPBE": null, "ωB97M-V": null}}, {"celsius": 800, "log10_per_second": {"r²SCAN+rVV10": 10.6, "HSE06-D3(BJ)": 11.0, "rev-vdW-DF2": 11.5, "RPBE": null, "ωB97M-V": null}}, {"celsius": 1000, "log10_per_second": {"r²SCAN+rVV10": null, "HSE06-D3(BJ)": 11.1, "rev-vdW-DF2": null, "RPBE": null, "ωB97M-V": null}}]}, {"of": "Backwards from the path's end over the saddle.", "rates": [{"celsius": 400, "log10_per_second": {"r²SCAN+rVV10": -5.9, "HSE06-D3(BJ)": -5.6, "rev-vdW-DF2": -4.6, "RPBE": -5.8, "ωB97M-V": -6.2}, "spread_in_decades": 1.6}, {"celsius": 600, "log10_per_second": {"r²SCAN+rVV10": -1.7, "HSE06-D3(BJ)": -1.5, "rev-vdW-DF2": -0.7, "RPBE": -1.6, "ωB97M-V": -1.9}, "spread_in_decades": 1.2}, {"celsius": 800, "log10_per_second": {"r²SCAN+rVV10": 0.9, "HSE06-D3(BJ)": 1.1, "rev-vdW-DF2": 1.7, "RPBE": 1.0, "ωB97M-V": 0.8}, "spread_in_decades": 0.9}, {"celsius": 1000, "log10_per_second": {"r²SCAN+rVV10": 2.7, "HSE06-D3(BJ)": 2.9, "rev-vdW-DF2": 3.4, "RPBE": 2.8, "ωB97M-V": 2.6}, "spread_in_decades": 0.8}]}]}, "states": {"about": "All of these are r²SCAN+rVV10's, unless a key names another method. An atom's number is its place in the cell, and a bonded neighbour is any atom within about 1.3 times the sum of the covalent radii, which at a saddle can be a mere contact. Energies count from the surface before the step, with any arriving gas far away. An imaginary wavenumber is from DFT's curvature along a direction that the optimiser's model gave, so its size is a lower limit. Stiff vibrations are the harmonic ones above 1300 cm⁻¹, of the atoms around the reacting bonds alone. Bader's charges are left out where their basins were doubtful, and on a slab with covalent bonds between like atoms, where their signs can mislead. Löwdin's are on another scale, and are too positive by the electrons that their orbitals miss, as their mean shows. Atoms' moments are Hirshfeld's. A slab's gap and edges are those of the whole thin slab at its k-points, surface states and underside included, so they aren't the material's own. Those points omit Γ, so they can overstate even the slab's gap, and serve only to compare states. Where a molecule has no bound empty level, its LUMO is a state of its box. The dipole is the whole cell's, and is positive where its positive end is on top.", "in_order": [{"state": "the surface before the step", "is": "a minimum", "stiff_vibrations_per_cm": [2157, 2160], "bonded_neighbours_Å": {"Si11": "Si27 2.34, Si23 2.34, Si12 2.40", "Si15": "Si31 2.34, Si27 2.34, Si16 2.40"}, "loewdin_charges_e": {"Si11": 0.03, "Si15": 0.02, "mean of all atoms": 0.04}, "moments_muB": {"cell": 0.0, "Si15": -0.57, "Si11": 0.57}, "gap_eV": {"r²SCAN+rVV10": 1.24, "HSE06-D3(BJ)": 1.55}, "band_edges_from_the_vacuum_eV": {"r²SCAN+rVV10": {"highest_filled": -5.13, "lowest_empty": -3.89}, "HSE06-D3(BJ)": {"highest_filled": -5.3, "lowest_empty": -3.74}}, "dipole_e_Å": 0.19}, {"state": "the arriving gas", "is": "a molecule of SiH₃Cl", "lengths_Å": {"Si159–Cl160": 2.05}, "stiff_vibrations_per_cm": [2246, 2255, 2256], "bonded_neighbours_Å": {"Si159": "H162 1.48, H161 1.48, H163 1.48, Cl160 2.05", "Cl160": "Si159 2.05"}, "loewdin_charges_e": {"Si159": 0.8, "Cl160": -0.26, "mean of all atoms": 0.06}, "homo_lumo_gap_eV": {"r²SCAN+rVV10": 7.31, "HSE06-D3(BJ)": 7.88}}, {"state": "the adsorbed complex", "is": "a minimum off the path, the lowest that was found with the gas whole, which may lie at another site", "energy_eV": -0.31, "lengths_Å": {"Si159–Cl160": 2.06, "Si159–Si15": 3.61, "Si159–H157": 2.94}, "stiff_vibrations_per_cm": [2156, 2159, 2226, 2239, 2249], "bonded_neighbours_Å": {"Si15": "Si27 2.34, Si31 2.34, Si16 2.39", "H157": "Si14 1.49", "Si159": "H162 1.48, H161 1.48, H163 1.48, Cl160 2.06", "Cl160": "Si159 2.06"}, "loewdin_charges_e": {"Si15": 0.02, "H157": -0.06, "Si159": 0.75, "Cl160": -0.25, "mean of all atoms": 0.04}, "moments_muB": {"cell": 0.0, "Si11": 0.56, "Si15": -0.51}, "gap_eV": {"r²SCAN+rVV10": 1.24, "HSE06-D3(BJ)": 1.56}, "dipole_e_Å": 0.24}, {"state": "the path's start", "is": "a minimum", "energy_eV": -0.24, "lengths_Å": {"Si159–Si11": 3.77, "Cl160–Si15": 2.54, "Si159–Cl160": 2.13}}, {"state": "the saddle", "is": "a saddle", "energy_eV": -0.08, "lengths_Å": {"Si159–Si11": 3.0, "Cl160–Si15": 2.33, "Si159–Cl160": 2.24}, "angles_deg": {"Cl160–Si159–Si11": 87, "Si159–Cl160–Si15": 114}, "imaginary_wavenumber_per_cm": 171, "stiff_vibrations_per_cm": [2139, 2147, 2160, 2209, 2272], "bonded_neighbours_Å": {"Si11": "Si27 2.36, Si23 2.41, Si12 2.43", "Si15": "Si27 2.33, Si31 2.35, Si16 2.40, Cl160 2.33", "Si159": "H162 1.47, H161 1.48, H163 1.49, Cl160 2.24", "Cl160": "Si159 2.24, Si15 2.33"}, "loewdin_charges_e": {"Si11": -0.21, "Si15": 0.27, "Si159": 0.68, "Cl160": -0.09, "mean of all atoms": 0.04}, "gap_eV": {"r²SCAN+rVV10": 1.45, "HSE06-D3(BJ)": 1.87}, "dipole_e_Å": 0.34}, {"state": "the path's end", "is": "a minimum", "energy_eV": -2.54, "lengths_Å": {"Si159–Si11": 2.34, "Cl160–Si15": 2.09, "Si159–Cl160": 3.91}, "stiff_vibrations_per_cm": [2152, 2163, 2200, 2209, 2225], "bonded_neighbours_Å": {"Si11": "Si159 2.34, Si27 2.36, Si23 2.36, Si12 2.41", "Si15": "Cl160 2.09, Si31 2.35, Si27 2.35, Si16 2.41", "Si159": "H163 1.48, H161 1.49, H162 1.49, Si11 2.34", "Cl160": "Si15 2.09"}, "loewdin_charges_e": {"Si11": 0.0, "Si15": 0.37, "Si159": 0.41, "Cl160": -0.25, "mean of all atoms": 0.04}, "gap_eV": {"r²SCAN+rVV10": 1.96, "HSE06-D3(BJ)": 2.42}, "dipole_e_Å": 0.08}]}, "structures": {"about": "Positions in Å of the reacting groups and the atoms that hold them, with the vacuum along +z. The slab is periodic in its plane, so two bonded atoms may be printed a cell apart. The minima and saddles are r²SCAN+rVV10's.", "the path's start": "Si11 8.30 7.67 15.30; Si12 10.72 7.68 15.02; Si15 8.48 11.46 14.66; Si16 10.86 11.51 14.94; Si23 7.82 5.85 13.82; Si27 7.79 9.42 13.78; Si31 7.77 13.49 13.74; Si159 6.26 10.01 17.44; Cl160 7.83 11.41 17.11; H161 5.73 9.69 16.10; H162 6.86 8.89 18.18; H163 5.29 10.78 18.25", "the saddle": "Si11 8.33 7.78 15.23; Si12 10.75 7.71 15.00; Si15 8.48 11.43 14.72; Si16 10.86 11.51 14.94; Si23 7.80 5.88 13.85; Si27 7.83 9.47 13.65; Si31 7.76 13.47 13.80; Si159 6.50 9.21 17.14; Cl160 7.84 10.99 16.92; H161 5.70 8.95 15.92; H162 7.00 8.16 18.04; H163 5.60 10.04 17.98", "the path's end": "Si11 8.40 7.69 15.01; Si12 10.81 7.69 14.98; Si15 8.40 11.53 14.94; Si16 10.81 11.53 14.99; Si23 7.80 5.77 13.77; Si27 7.79 9.60 13.76; Si31 7.79 13.47 13.75; Si159 7.64 7.65 17.23; Cl160 7.60 11.55 16.87; H161 6.20 7.99 17.29; H162 7.84 6.28 17.76; H163 8.42 8.60 18.06"}, "run_times": ["relaxations with the learned potential PET-MAD and D3(BJ) (158 atoms): 51 s on 8 vCPUs (AMD EPYC).", "r²SCAN+rVV10 relaxation in our DFT code, with the learned potential PET-MAD choosing the steps, 8 runs (158 to 163 atoms): 43 to 615 s each on 16 vCPUs (AMD EPYC, Intel Xeon).", "r²SCAN+rVV10 single point in our DFT code, with a search for lower electronic states, 11 runs (158 to 163 atoms): 162 to 750 s each on 16 vCPUs (AMD EPYC, Intel Xeon).", "search for the step's paths with the learned potential PET-MAD and D3(BJ) (163 atoms): 1,771 s on 16 vCPUs (Intel Xeon).", "r²SCAN+rVV10 relaxation of a molecule in our DFT code, with the learned potential PET-MAD choosing the steps (5 atoms): 15 s on 8 vCPUs (AMD EPYC).", "r²SCAN+rVV10 single point of a molecule in our DFT code, with a search for lower electronic states (5 atoms): 17 s on 8 vCPUs (AMD EPYC).", "r²SCAN+rVV10 search for saddles and their ends in our DFT code, with the learned potential PET-MAD choosing the steps (163 atoms): 2,828 s on 16 vCPUs (Intel Xeon).", "rev-vdW-DF2 single point of a molecule in our DFT code, with a search for lower electronic states (5 atoms): 19 s on 8 vCPUs (AMD EPYC).", "RPBE single point of a molecule in our DFT code, with a search for lower electronic states (5 atoms): 10 s on 8 vCPUs (AMD EPYC).", "HSE06-D3(BJ) single point of a molecule in our DFT code, with a search for lower electronic states (5 atoms): 18 s on 8 vCPUs (AMD EPYC).", "ωB97M-V single point of a molecule in our DFT code, with a search for lower electronic states (5 atoms): 72 s on 8 vCPUs (AMD EPYC).", "rev-vdW-DF2 single point in our DFT code, with a search for lower electronic states (158 atoms): 150 s on 16 vCPUs (AMD EPYC).", "RPBE single point in our DFT code, with a search for lower electronic states (158 atoms): 111 s on 16 vCPUs (AMD EPYC).", "HSE06-D3(BJ) single point in our DFT code, with a search for lower electronic states (158 atoms): 21 s on one H200.", "ωB97M-V single point in our DFT code, with a search for lower electronic states (158 atoms): 83 s on one H200.", "rev-vdW-DF2 single points on 3 structures in our DFT code, with a search for lower electronic states (163 atoms): 443 s on 16 vCPUs (AMD EPYC).", "RPBE single points on 3 structures in our DFT code, with a search for lower electronic states (163 atoms): 264 s on 16 vCPUs (AMD EPYC).", "HSE06-D3(BJ) single points on 3 structures in our DFT code, with a search for lower electronic states (163 atoms): 70 s on one H100.", "ωB97M-V single points on 3 structures in our DFT code, with a search for lower electronic states (163 atoms): 248 s on one H100.", "r²SCAN+rVV10 force constants by finite differences in our DFT code, 4 runs (158 to 163 atoms): 1,144 to 7,486 s each on 16 vCPUs (AMD EPYC, Intel Xeon).", "r²SCAN+rVV10 force constants by finite differences in our DFT code (5 atoms): 81 s on 8 vCPUs (AMD EPYC)."]}